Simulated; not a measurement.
{"formula": "Pd2Sc2O7", "space_group": "Fd-3m", "property": "electronic permittivity and Born charges", "method": {"name": "HSE06 perturbation theory, with the ions held, on the structure from r²SCAN", "program": "dft", "known_error": "In our tests of HSE06 on 19 crystals without moments, the electronic permittivity was typically 2% from the measured one, and at worst 35% too low."}, "notes": ["The indices and the reflectance, at normal incidence, hold well below the gap and above the vibrations, and the polarisability is by Clausius and Mossotti's relation.", "Tensors have x along a and y in the plane of a and b, and a Born tensor is that of the atom at its site's listed position, with a row for each direction of the field. An element's sites are numbered in the structure's order.", "The structure's stability wasn't tested in HSE06.", "The remaining notes are on the crystal's structure and ground state.", "In our tests on compounds of Rh, Ir, Pd, Pt or Au with oxygen or a halogen, the gap in r²SCAN was typically 30 to 50% narrower than HSE06's, which may itself be too wide."], "structure": {"origin_choice": 2, "cell": {"a": 9.809}, "sites": [["Pd", "16c", 0, 0, 0], ["Sc", "16d", 0.5, 0.5, 0.5], ["O", "8b", 0.375, 0.375, 0.375], ["O", "48f", 0.3468, 0.125, 0.125]], "relaxed_in": "r²SCAN", "starting_structure": "a calculated one from the Alexandria database"}, "values": {"electronic_permittivity": 7.21, "refractive_index": 2.68, "principal_refractive_indices": [2.684, 2.684, 2.684], "birefringence": 0.0, "reflectance_below_the_gap": 0.209, "electronic_polarisability_Å3_per_formula_unit": 19.0, "electronic_permittivity_tensor": [[7.21, 0, 0], [0, 7.21, 0], [0, 0, 7.21]], "born_charges_e": [{"site": "Pd", "mean": 3.16, "tensor": [[3.16, -1.08, -1.08], [-1.08, 3.16, -1.08], [-1.08, -1.08, 3.16]]}, {"site": "Sc", "mean": 3.98, "tensor": [[3.98, -0.08, -0.08], [-0.08, 3.98, -0.08], [-0.08, -0.08, 3.98]]}, {"site": "O1", "mean": -2.68}, {"site": "O2", "mean": -1.93, "tensor": [[-1.44, 0, 0], [0, -2.18, 1.05], [0, 1.05, -2.18]]}]}, "ground_state": {"method": "r²SCAN", "program": "dft", "energy_above_hull_meV_per_atom": 0, "magnetic_order": "none"}, "run_times": {"this_property": ["HSE06 single point (22 atoms, 3×3×3 k-mesh): 15 s on 16 vCPUs (AMD EPYC).", "HSE06 DFPT permittivity and Born charges with their ground state (22 atoms, 3×3×3 k-mesh, further k-points of its own for the field's response): 53 s on 16 vCPUs (AMD EPYC).", "Together these used 18 vCPU-minutes."]}}